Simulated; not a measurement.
{"formula": "BaSrFe4O8", "space_group": "P-31m", "property": "surface energy and band edges", "of": {"face": "(0 0 0 1)", "termination": "half a plane of Sr, with 3 O at 1.70 Å beneath it as cut"}, "method": {"name": "r²SCAN+U (U = 2.5 eV on Fe) on a slab", "program": "dft", "known_error": "Magnets with a gap are untested, and on ten faces of other crystals ionisation energies were on average 0.8 eV too low in r²SCAN and 0.4 eV off in HSE06, and up to 1.7 and 1.1 too low. No slab in those tests had a U."}, "notes": ["The slab was started in the crystal's magnetic order, and no other was tried at the face.", "The band edges are the crystal's own, and leave out the face's states in the gap.", "The moments are sizes, for each element's outermost atoms, however deep those lie. Each is within a sphere whose radius is about 0.4 of its atom's shortest bond, so a change in that bond at the face changes the value by that alone.", "The cut leaves half of one plane on each side, and a face that ends in a whole plane can have very different values.", "The cut breaks 11.6 Sr–O (2.51 Å) bonds per nm², for the two new faces together.", "With a U, the d or f electrons at a face may have several states, and no other was sought.", "The slab is bare and stoichiometric. A learned potential (PET-OMat) chose its cut and starting positions, from which r²SCAN+U relaxed it, with its middle held. A reconstruction may have been missed.", "The remaining notes are on the crystal's structure and ground state.", "In our tests on oxides, the gap in r²SCAN with a U missed measured ones by 0.5 eV on average, and was about as often too wide as too narrow.", "r²SCAN+U can choose the wrong magnetic order, or give one to a crystal that really has none."], "caution": "The crystal's structure or ground state is in some doubt; see the notes after the results.", "structure": {"cell": {"a": 5.457, "c": 8.084}, "sites": [["Ba", "1a", 0, 0, 0], ["Sr", "1b", 0, 0, 0.5], ["Fe", "4h", "1/3", "2/3", 0.2283], ["O", "2c", "1/3", "2/3", 0], ["O", "6k", 0.3389, 0, 0.2902]], "relaxed_in": "r²SCAN+U (U = 2.5 eV on Fe)", "starting_structure": "a measured one from the Crystallography Open Database", "slab": {"atoms": 84, "thickness_A": 24.3, "surface_cell": {"a": 5.46, "b": 9.45, "gamma": 90.0}}}, "values": {"surface_energy_J_per_m2": 0.93, "ionisation_energy_eV": 3.61, "electron_affinity_eV": -0.05, "filled_surface_states_above_valence_top_eV": 0.1, "tensile_surface_stress_averaged_over_directions_N_per_m": -0.7, "outer_atoms_move_out_from_slab_middle_A": {"Sr": -0.31}, "moment_within_spheres_of_topmost_atoms_μB": {"Fe": 3.62}, "their_moment_within_spheres_in_the_crystal_μB": {"Fe": 3.65}}, "ground_state": {"method": "r²SCAN+U", "program": "dft", "energy_above_hull_meV_per_atom": 0, "magnetic_order": "antiferromagnetic"}, "notes_on_the_results": {"notes": ["The slab's lowest empty level lies 0.7 eV below the crystal's conduction band. It isn't counted as a state of the face, since it is bound by under 0.7 eV, if at all, and so probably spreads into the vacuum.", "A calculation of the band edges in HSE06 failed.", "Another cut of this face gives 1.26 J/m².", "The remaining notes are on the crystal's structure and ground state.", "Learned potentials relaxed some other structures of this formula and put them higher, and DFT didn't calculate them, so one may still be lower."]}, "run_times": {"this_property": ["The learned potential PET-OMat, first guess at the structure, which DFT may not use (14 atoms): 9 s on 4 vCPUs (AMD EPYC).", "The learned potential PET-OMat, screening and relaxations of candidate slabs, 4 runs: from 90 s (at most 96 atoms, 1 face) to 8.9 min (at most 200 atoms, 2 faces) on 16 vCPUs (AMD EPYC), summing to 18 min.", "r²SCAN+U relaxation in a fixed cell, 8 runs (spin-polarised, cell with vacuum): from 37 s (42 atoms, 6 k-points, 6 steps) to 3.8 min (84 atoms, 10 k-points, 7 steps) on 16 vCPUs (AMD EPYC), summing to 15 min.", "r²SCAN+U single point, 15 runs (spin-polarised): from 22 s (28 atoms, 36 k-points) to 3.0 min (84 atoms, 18 k-points, cell with vacuum) on 16 vCPUs, summing to 16 min.", "r²SCAN+U single point (14 atoms, 72 k-points, spin-polarised): 30 s on 4 vCPUs (AMD EPYC).", "r²SCAN+U single point with band energies, 4 runs (spin-polarised, cell with vacuum): from 3.5 min to 6.0 min (both of those: 84 atoms, 12 k-points, bands at 22 k-points) on 16 vCPUs, summing to 19 min.", "r²SCAN+U single point with band energies, 2 runs (14 atoms, bands at 1 k-point, spin-polarised): 11 s (24 k-points) and 12 s (48 k-points) on 4 vCPUs (AMD EPYC).", "HSE06 single point (14 atoms, 24 k-points, spin-polarised): 17 s on 16 vCPUs (AMD EPYC).", "HSE06 single point (56 atoms, 6 k-points, spin-polarised, cell with vacuum): 85 min on 32 vCPUs (AMD EPYC).", "HSE06 single point (42 atoms, 6 k-points, spin-polarised, cell with vacuum): 35 min on 16 vCPUs (AMD EPYC).", "HSE06 single point, unfinished, 2 runs (56 atoms, 6 k-points, spin-polarised, cell with vacuum): 5.0 h each on 16 vCPUs (AMD EPYC).", "Together these used 233 vCPU-hours.", "These runs were for 4 cuts of its faces together."]}}